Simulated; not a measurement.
{"formula": "Ba2PuN3", "space_group": "Cmcm", "property": "band gap", "method": {"name": "HSE06, without phonons or spin–orbit coupling", "program": "dft", "known_error": "We have no test on such magnets, and in our tests on four magnetic dioxides of actinides HSE06 missed the measured gap by 0.3 eV on average."}, "notes": ["Whether the gap is direct is judged in the zone of the magnetic cell, which is twice as large as the crystal's primitive cell and folds its bands.", "Spin–orbit coupling, which is left out, splits a partly filled f shell, and may change this gap markedly.", "The remaining notes are on the crystal's structure and ground state.", "A partly filled 5f shell has several states in r²SCAN, and a calculation can end in one that is up to 0.1 eV per atom above the lowest, with another gap and another ranking of the magnetic orders.", "r²SCAN puts the filled 5f levels of plutonium too high and the empty ones too low, so the real gap may be much wider than r²SCAN's.", "r²SCAN can choose the wrong magnetic order, or give one to a crystal that really has none."], "caution": "The crystal's structure or ground state is in some doubt; see the notes after the results.", "structure": {"cell": {"a": 13.617, "b": 5.956, "c": 6.16}, "sites": [["Ba", "8g", 0.1509, 0.2213, 0.25], ["Pu", "4c", 0, 0.7427, 0.25], ["N", "4a", 0, 0, 0], ["N", "8g", 0.1427, 0.7152, 0.25]], "relaxed_in": "r²SCAN", "starting_structure": "a calculated one from the Alexandria database"}, "values": {"band_gap_eV": 1.06, "gap_type": "direct", "least_direct_gap_eV": 1.06, "band_gap_with_spin_orbit_eV": null}, "ground_state": {"method": "r²SCAN", "program": "dft", "energy_above_hull_meV_per_atom": 2, "band_gap_eV": 0.62, "band_gap_with_spin_orbit_eV": 0.5, "magnetic_order": "antiferromagnetic"}, "notes_on_the_results": {"notes": ["HSE06 with spin–orbit coupling isn't set up here for magnets. The change that the coupling makes in r²SCAN would leave a gap of 0.94 eV, but what it does to this partly filled shell there needn't hold in HSE06.", "The remaining notes are on the crystal's structure and ground state.", "The ground state's moments on plutonium are the spins alone, without the orbital moments that spin–orbit coupling brings. The real moments on plutonium, and their order, may be quite different, or they may vanish."]}, "run_times": {"this_property": ["HSE06 single point with band energies (24 atoms, 18 k-points, bands at 7 k-points, spin-polarised): 18 min on 16 vCPUs (AMD EPYC).", "PBEsol+U single point, 2 runs (24 atoms, 8 k-points, spin-polarised): 17 to 46 s each on 4 vCPUs (AMD EPYC).", "PBEsol+U search for the lowest filling of the orbitals (24 atoms, 8 k-points, spin-polarised, light settings): 6.6 min on 4 vCPUs (AMD EPYC).", "HSE06 single point (24 atoms, 18 k-points, spin-polarised): 6.2 min on 16 vCPUs (AMD EPYC).", "Together these used 6.8 vCPU-hours."]}}